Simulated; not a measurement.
{"property": "core-level binding energies and their shifts (XPS)", "surface": "bare CoSi₂(111), ending in a Si–Co–Si trilayer", "species": "H2Se (hydrogen selenide), adsorbed whole. Its Se is bonded to 1 Co of the surface.", "structure_from": "r²SCAN+rVV10 in our DFT code relaxed it, after a search with a learned potential. It's the lowest structure found in which the adsorbate stays whole, but the search also met a lower product of a reaction. In that functional it lies at -0.90 eV from the clean slab and the free adsorbate.", "series": ["Core levels after adsorption of the hydrides of Ge, As, Se and Br on bare CoSi₂(111), ending in a Si–Co–Si trilayer, changing the element", "Core levels after adsorption of the hydrides of group 16 on bare CoSi₂(111), ending in a Si–Co–Si trilayer, changing the element", "Core levels after adsorption of H2Se on bare silicides and aluminides, changing the compound"], "slab": "The slab was cut from the bulk crystal, with 3 Si–Co–Si trilayers. The lowest is held at the bulk's places. Here its cell has 54 Si, 27 Co, Se and 2 H in all, on 1.10 nm², which makes 0.91 of the added species per nm².", "definition": "A binding energy is the energy that takes one electron out of that atom's core shell, with the other electrons relaxed and the nuclei held, as in the main line of an X-ray photoelectron spectrum (XPS). It counts from the Fermi level. For a shift from a gas, the clean face's work function is added. A shift is this line less the other, so that a positive one is a higher binding energy. Its initial-state part is the change in the depth of the shell's Kohn–Sham level without a hole, and its final-state part is the rest, which is negative where the hole is better screened. Satellites, multiplets and vibrations are left out.", "method": "Plane-wave PAW DFT in VASP 6.6.1, in r²SCAN, RPBE and PBEsol, all on that one structure, with a cutoff of 450 eV, real-space projectors, Gaussian smearing of 0.15 eV, a shifted 3×3 mesh, and the Coulomb kernel cut off across the vacuum. The PAW files are Si_GW, Co, Se_GW and H. Each energy is the difference of two self-consistent total energies, with and without the hole (ΔSCF). The hole is spherical and has no spin, and the rest of the core is frozen. The runs have no spin. The electron goes to the Fermi level. Our own classical correction, for a charge and its mirror image with the calculated dipole, takes out the repulsion of the hole's periodic images. Charges are Bader's, from critic2, and count the hole's own. They're only a rough guide to a shift, since a hole makes its atom's basin swell, and the border between two atoms of one element moves easily. So a species' gain of Bader electrons overstates what the hole draws from the slab, most of all where its atom is bonded to the surface. A bond here is a distance within about 0.4 Å of the sum of two covalent radii.", "scale": "The calculation gives only differences, so each functional is made to match one measured line of each element, which no shift depends on: Se 3d5/2 at 53.1 eV from the Fermi level in 2H-NbSe₂ (as given by Merentsov et al., 2023); Co 2p3/2 at 778.06 eV from the Fermi level in CoTe₂ (as given by Shelke et al., 2025); Si 2p3/2 at 107.1 eV in SiH4 gas (our estimate from the 107.3 eV that Ozaki et al., 2016 give for Si 2p, which we take for the doublet's centre).", "known_errors": "Our lab check was on faces of metals, clean and with atoms or small molecules. r²SCAN missed 19 measured shifts of the substrate's own top atoms by 0.07 eV on average, or 20% of their mean size (RPBE by 0.06 eV and PBEsol by 0.06 eV), and by 0.1 at most, and had the right sign in 15 of the 15 of 0.2 eV or more. It missed 34 binding energies by 0.20 eV on average, or 0.05% (RPBE by 0.26 eV and PBEsol by 0.27 eV), and by 0.7 at most. In a change of those from one species or surface to another it missed by 0.29 eV, or 23% of the changes' mean size. That met our own marks. It had no case like this one, with such a species on this sort of substrate, so these values' errors may be larger. The scale of Se and Co is set in a metallic crystal, and carries over to other materials less well. On such scales r²SCAN's binding energies of gases were off from measurements by -0.1 to +0.1 eV for Sn, -1.2 to -0.3 eV for Ti, -1.1 to -0.3 eV for Cr, +0.3 to +0.4 eV for Fe and +0.2 to +0.9 eV for Co (at most 0.3%), and no other element was tested. A distance between such a line and another element's has that error too, and shifts between like compounds should be surer. On the molecules by which we chose the PAW files, r²SCAN's shifts differed on average from those of all-electron PySCF, whose whole core relaxes, by 0.03 eV for Se (2%; 2 molecules; 0.03 eV in the final-state part alone), 0.04 eV for Co (5%; 2 molecules; 0.17 eV in the final-state part alone) and 0.18 eV for Si (7%; 6 molecules; 0.11 eV in the final-state part alone). In tests on Al, Cu or Ru, a line moved by 0.02 eV on average and 0.07 at most with the holes twice as far apart, at the same coverage (6 holes, in PBEsol); by 0.01 eV on average and 0.02 at most with a finer k-mesh (6 holes, in PBEsol); by 0.04 eV on average and 0.14 at most with a cutoff of 600 eV and exact projectors (6 holes, in r²SCAN). At the top of a tall species the holes' distance moved one by 0.11 eV. No thicker slab of a metal was tested. No shift of a surface species from a free molecule was checked against measurements, and such a one also has the error of the face's vacuum level. The lines are for this coverage, and include the field of the species in the other cells. In three PBEsol tests outside metals, a quarter of the coverage moved a line by 0.14 to 0.37 eV, or 14 to 27% of the species' change to the vacuum level. A line also depends on its structure: bonds 0.02 Å shorter moved one molecule's Hf 4f by 0.22 eV.", "substrate": {"about": "Its own lines are of a hole in a supercell of 81 atoms of the bulk crystal, at the slab's calculated lattice. The scales' crystals have lattices of their own, so even a pure metal's line can differ a little from the one that sets its scale.", "binding_energy_eV": {"Co 2p3/2": {"r²SCAN": 778.54, "RPBE": 778.61, "PBEsol": 778.59}, "Si 2p3/2": {"r²SCAN": 99.39, "RPBE": 99.5, "PBEsol": 99.58}}, "clean_face's_work_function_eV": {"r²SCAN": 5.29, "RPBE": 5.06, "PBEsol": 5.2}, "work_function_with_the_species_in_r²SCAN_eV": 4.66}, "lines": [{"line": "Se 3d5/2", "atom": "Se1", "which_is": "Se in H2Se, bonded to 2 H, and to Co of the surface", "atoms_like_it_with_itself": 1, "bond_lengths_ang": {"H": [1.49, 1.49], "surface Co": [2.38]}, "height_over_the_clean_face's_outermost_heavy_atom_ang": 2.0, "binding_energy_eV": {"r²SCAN": 56.12, "RPBE": 55.93, "PBEsol": 55.84}, "shifts": [{"from": "free H2Se's Se bonded to 2 H", "eV": {"r²SCAN": -1.06, "RPBE": -1.29, "PBEsol": -1.17}, "initial-state_part_in_r²SCAN_eV": 2.45, "final-state_part_in_r²SCAN_eV": -3.51}], "in_r²SCAN": {"bader_charge_without_and_with_the_hole_e": [0.25, 0.14], "species'_gain_of_bader_electrons_with_the_hole": 0.75, "correction_for_the_hole's_images_already_included_eV": -0.01}}, {"line": "Co 2p3/2", "atom": "Co2", "which_is": "surface Co bonded to 7 Si, and to Se of the species", "atoms_like_it_with_itself": 1, "bond_lengths_ang": {"Si": "2.30 to 2.48", "species Se": [2.38]}, "height_over_the_clean_face's_outermost_heavy_atom_ang": -0.4, "binding_energy_eV": {"r²SCAN": 778.35, "RPBE": 778.41, "PBEsol": 778.41}, "shifts": [{"from": "the substrate's own line", "eV": {"r²SCAN": -0.19, "RPBE": -0.2, "PBEsol": -0.18}, "initial-state_part_in_r²SCAN_eV": -0.01, "final-state_part_in_r²SCAN_eV": -0.18}], "in_r²SCAN": {"bader_charge_without_and_with_the_hole_e": [-0.73, -0.5], "correction_for_the_hole's_images_already_included_eV": 0.0}}], "agreement_of_the_functionals": {"shifts_whose_sign_they_agree_on": 2, "shifts_whose_sign_they_disagree_on": 0, "their_mean_span": "0.12 eV, or 19% of the shifts' mean size"}, "clean_face's_top_atoms'_binding_energies_in_r²SCAN_eV": ["Co bonded to 7 Si, 0.7 Å deep: 778.24"], "structure": {"about": "In Å, with z along the outward normal. The atoms with lines are numbered, and the rest of the species and the slab's nearest atoms follow.", "cell_ang": [[11.259, 0.0, 0.0], [-5.629, 9.75, 0.0], [0.0, 0.0, 20.0]], "atoms": ["Se1 0.00 0.00 0.00", "Co2 0.07 -0.04 -2.38", "H 0.32 -1.40 0.38", "H 1.38 0.42 0.38", "Si 2.04 -1.18 -2.05", "Si 0.07 2.25 -2.04", "Si -1.91 -1.18 -2.05", "Si 1.93 1.04 -3.42", "Si -1.79 1.03 -3.42", "Si 0.07 -2.18 -3.42", "Si 0.07 -0.04 -4.86"]}, "run_times": ["the ground state of a slab in VASP, in PBEsol and then RPBE and then r²SCAN (84 atoms): 1,218 s on 16 vCPUs (AMD EPYC).", "a core hole of a slab in VASP, in PBEsol and then RPBE and then r²SCAN, 2 runs (84 atoms): 1,005 to 1,261 s each on 16 vCPUs (AMD EPYC)."]}